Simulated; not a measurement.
{"series": "Guests put into the same voids of amorphous Cu₅₀Ta₅₀, in which only the guest changes", "guest": "Ga", "host": "amorphous Cu₅₀Ta₅₀", "what": "One extra Ga atom, put in turn into each cell's roomiest void and the roomiest that lies 4.5 Å or more from that, and the lowest way that was found out of the place in which it comes to rest. That can be the site of a host atom, which it has pushed away. These are single hops, often uphill or with neighbours moving too, and not a path across the film.", "method": "Plane-wave PAW DFT in our DFT code, in neutral cells at the host's own lattice, with a Gaussian smearing of 0.1 eV and no vibrational terms. r²SCAN relaxed the atoms to about 0.025 eV/Å, and ran climbing-image elastic bands to 0.06, at the one k-point (¼, ¼, ¼) and without the program's default test that a top has only one unstable direction. Its energies are single points with a search for lower electronic states, on a shifted 2×2×2 mesh, with a smooth cutoff centred on 510 eV, and are extrapolated to no smearing. PBEsol and RPBE have the same structures, scaled to the host's volume in that functional, with no relaxation or search of their own, so a very low barrier can come out negative. They start from r²SCAN's state, or for a foreign guest from V to Ni afresh, with a moment on it.", "search": "The learned potential PET-MAD-S 1.6 let the guest fall, up to six times, to any lower state that it found within 2 Å or behind a barrier under 0.3 eV. It then pulled it in up to 16 directions until it rested in a well 2 Å or more away, and relaxed up to six of those paths. r²SCAN ran up to four of the lowest. From r²SCAN's start, another learned potential then made bands to up to 32 points around the guest, and r²SCAN ran up to three of the lowest. Where r²SCAN met a lower start, both searches proposed again from there, for up to six rounds in all. r²SCAN's lowest band from the last start that moves the guest 1.8 Å or more is given, with any that ends in a well preferred.", "definitions": "The solution energy is the cell's with the guest, less the host's and that of an atom of the guest's element. Where the host relaxed to a lower state once the guest was taken out, that state is the reference (host_settled_by_eV). The barrier is the path's top over its start, and the top over the element is the sum of those two. Any settling of the glass along the path counts in its top and end. An element's reference is its crystal, relaxed in each functional: orthorhombic (α) Ga. A rate is (kT/h) exp(−barrier/kT), with that prefactor assumed, for a guest that is already at the start. It ignores the hop back, and so is no rate of diffusion. Neighbours lie within 0.45 Å of the sum of the two covalent radii. Charges and volumes are Bader's, and are null where the program warned of unstable basins at or beside the guest, and for Be, whose charges proved erratic. Moments are Hirshfeld's, and in a host that is otherwise no magnet a small one on the cell alone may be an artefact. atoms_near lists those within 3.6 Å of the guest, by their x, y and z from it in Å. band is at the one k-point, and gives each image's distance of the guest from its start in Å, and its energy in eV. Of the other bands, an unfinished one was usually stopped as too high, so its top is no saddle, and one to no well ends under 0.05 eV below its top. band's_warnings are the program's own codes. estimated_change_at_a_relaxed_volume_eV comes from the pressures and the bulk modulus, and isn't included in any value.", "lab_check": "This missed its check. In 16 scored cases in glasses of metals alone, the main method's mean barrier was on average 48% from the measured activation energy of diffusion (Hahn et al., 1987; Dörner and Mehrer, 1991; Sharma et al., 1994; Faupel et al., 2003; Rigoni et al., 2024), and too low in all, where our mark was 20%. So these single hops' barriers and rates shouldn't be taken for those of long-range diffusion. Changes between guests in one glass were off by a mean of 0.18 eV, or 65% of their measured size, and 8 of the 8 over 0.3 eV had the right sign. Ag's mean barrier in CuZr was 32% over a doubtful measurement that we had set aside beforehand. No solution energy was checked.", "known_errors": "Sites differ, so in nitrides and carbides a case's mean solution energy has a standard error of about 0.24 eV (34% of its typical size), and its mean barrier one of 0.23 eV (18%). In other hosts those are 0.16 eV (26%) and 0.18 eV (16%). A missed path leaves a barrier too high, and a missed site leaves a solution energy too high and usually its barrier too low. A settling of the glass that no run exposed counts as binding, and leaves a solution energy too low. The later rounds of the search lowered the first round's top by over 0.1 eV in 161 of 791 voids. In 5% of hops the motion across the top is chiefly the host's, so the barrier of the guest's own step may differ. In 15 cases, a search twice as hard from another seed moved 90 solution energies by a mean of 0.24 eV (31% of their mean size): 22 down and 14 up by over 0.1 eV, and at worst by 2.0. It moved 88 barriers by a mean of 0.29 eV (22% of their mean size): 22 down and 24 up by over 0.1 eV, and at worst by 2.5. It moved those 15 cases' mean barriers by a mean of 0.16 eV (12% of their mean size). Going from the one k-point to the mesh moved 1309 barriers of voids and vacancies by a mean of 0.05 eV (5% of their mean size), and a 3×3×3 mesh then moved 16 voids' barriers by a mean of 0.02 eV (1% of their mean size). VASP's r²SCAN, on the same structures, differed from 23 barriers by a mean of 0.005 eV (0.5% of their mean size). The test of a top's order left 13 voids' barriers unchanged, 12 of them in metallic glasses. Three more, in trial cells of nitrides, gave no comparison, as the repeat found a lower start. No larger cell was tried.", "the_host": {"cells": "3 periodic cells with no surface, chosen from four or five for a low energy and no strong Bragg peak, though so small a cell can be partly ordered or demixed. Learned potentials quenched them from the melt (NEP89, under 1 GPa, at about 2 K/ps; PET-MAD-S 1.6 at about 50 K/ps). The learned PET-MAD-S 1.6 annealed each briefly and kept whichever of 550 or more local disturbances, swaps of unlike atoms among them, lowered it, and r²SCAN relaxed it to about zero stress. Such a glass can still settle further, and a deposited film can be more porous, less pure or crystalline.", "atoms_in_a_cell": {"Cu": 50, "Ta": 50}, "in_r²SCAN_without_spin": {"density_g_cm3": 13.54, "one_cell's_rough_bulk_modulus_GPa": 190, "states_at_the_Fermi_level_per_eV_and_atom": 0.66}}, "over_the_voids": {"solution_energy_eV": {"count": 6, "mean": {"r²SCAN": -0.13, "PBEsol": -0.13, "RPBE": 0.0}, "r²SCAN's_range": [-0.47, 0.21], "r²SCAN's_standard_error": 0.09, "methods'_agreement_beyond_0.05_eV": {"on_each_member's_sign": {"agree": 4}, "on_each_pair's_order": {"agree": 11, "disagree": 0, "too_close_to_tell": 4}}}, "barrier_eV": {"count": 6, "mean": {"PBEsol": 0.87, "RPBE": 0.79}, "r²SCAN's_range": [0.64], "r²SCAN's_standard_error": 0.08, "methods'_agreement_beyond_0.05_eV": {"on_each_member's_sign": {"agree": 6, "disagree": 0}, "on_each_pair's_order": {"agree": 12, "too_close_to_tell": 2}}}, "top_over_the_element_eV": {"count": 6, "mean": {"PBEsol": 0.74, "RPBE": 0.79}, "r²SCAN's_range": [0.24, 1.07], "r²SCAN's_standard_error": 0.13, "methods'_agreement_beyond_0.05_eV": {"on_each_member's_sign": {"agree": 6, "disagree": 0}, "on_each_pair's_order": {"agree": 11, "too_close_to_tell": 3}}}}, "voids": [{"cell": 1, "solution_energy_eV": {"r²SCAN": 0.21, "PBEsol": 0.24, "RPBE": 0.32}, "barrier_eV": {"r²SCAN": 0.86, "PBEsol": 0.83, "RPBE": 0.7}, "top_over_the_element_eV": {"r²SCAN": 1.07, "PBEsol": 1.07, "RPBE": 1.02}, "end_over_start_eV": {"r²SCAN": 0.76, "PBEsol": 0.7, "RPBE": 0.59}, "log10_of_the_hop's_rate_per_s": {"100 °C": {"r²SCAN": 1.3, "PBEsol": 1.7, "RPBE": 3.4, "spread": 2.1}, "400 °C": {"r²SCAN": 6.7, "PBEsol": 6.9, "RPBE": 7.9, "spread": 1.2}}, "in_r²SCAN": {"start's_distance_from_the_void_Å": 0.8, "at_the_start": {"neighbours": {"Cu": {"count": 5, "shortest_Å": 2.26, "mean_Å": 2.36}, "Ta": {"count": 5, "shortest_Å": 2.61, "mean_Å": 2.95}}, "charge_e": -0.15, "volume_Å³": 13.5, "moment_μB": 0.0, "atoms_near": "Cu 2.10 0.80 0.17; Cu -0.20 0.48 2.20; Cu -1.62 0.02 -1.64; Cu -1.58 1.84 0.33; Cu -1.05 -1.86 1.35; Ta -0.16 -2.30 -1.22; Ta 1.08 0.42 -2.48; Cu 2.47 -1.32 -1.08; Cu -0.29 2.69 -1.35; Ta -2.92 -0.17 0.83; Ta 2.03 -1.54 1.67; Ta 0.66 2.97 1.31; Cu 2.26 1.16 2.51"}, "host_atoms_displaced_over_1_Å_at_the_start": {}, "rise_in_the_cell's_pressure_on_insertion_GPa": 2.04, "estimated_change_at_a_relaxed_volume_eV": {"solution_energy": -0.1, "barrier": -0.04}, "at_the_top": {"neighbours": {"Cu": {"count": 6, "shortest_Å": 2.27, "mean_Å": 2.35}, "Ta": {"count": 2, "shortest_Å": 2.54, "mean_Å": 2.67}}, "charge_e": -0.07, "volume_Å³": 13.0, "moment_μB": 0.0, "atoms_near": "Cu -1.79 0.24 1.37; Cu -1.11 2.01 -0.13; Cu 1.67 -1.14 1.16; Cu 2.00 1.28 -0.17; Cu -0.99 0.13 -2.20; Cu -1.62 -1.74 -0.44; Ta 1.19 -1.52 -1.65; Ta 0.51 1.36 2.39; Cu -0.28 -1.25 2.77; Ta 0.76 2.29 -2.37; Ta -3.38 0.44 -0.66; Cu 0.66 3.41 0.17"}, "moving_most_across_the_top": "the guest", "at_the_end": {"neighbours": {"Cu": {"count": 7, "shortest_Å": 2.29, "mean_Å": 2.49}, "Ta": {"count": 4, "shortest_Å": 2.69, "mean_Å": 2.92}}, "charge_e": -0.08, "volume_Å³": 13.4, "moment_μB": 0.0}, "jump_Å": 2.73, "neighbours_left_behind": 5, "other_atoms_that_moved_over_1_Å": ["Cu 1.9"], "band": [[0.0, 0.0], [0.4, 0.1], [0.9, 0.31], [1.3, 0.5], [1.8, 0.73], [2.0, 0.78], [2.3, 0.74], [2.5, 0.68], [2.7, 0.65]], "other_bands'_tops_eV": ["0.78", "0.78", "1.10 (unfinished)", "1.17 (unfinished)", "1.51 (unfinished)"], "moved_with_spin": false, "rise_in_the_cell's_pressure_from_start_to_top_GPa": 0.36}}, {"cell": 1, "solution_energy_eV": {"r²SCAN": -0.14, "PBEsol": -0.17, "RPBE": -0.06}, "barrier_eV": {"r²SCAN": 1.03, "PBEsol": 0.99, "RPBE": 0.84}, "top_over_the_element_eV": {"PBEsol": 0.83, "RPBE": 0.78}, "end_over_start_eV": {"r²SCAN": 0.82, "PBEsol": 0.79, "RPBE": 0.69}, "log10_of_the_hop's_rate_per_s": {"100 °C": {"r²SCAN": -1.0, "PBEsol": -0.5, "RPBE": 1.5, "spread": 2.5}, "400 °C": {"r²SCAN": 5.4, "PBEsol": 5.7, "RPBE": 6.8, "spread": 1.4}}, "in_r²SCAN": {"start's_distance_from_the_void_Å": 0.7, "at_the_start": {"neighbours": {"Cu": {"count": 5, "shortest_Å": 2.36, "mean_Å": 2.55}, "Ta": {"count": 6, "shortest_Å": 2.51, "mean_Å": 2.79}}, "charge_e": -0.47, "volume_Å³": 14.5, "moment_μB": 0.0, "atoms_near": "Cu -1.71 1.13 -1.16; Cu 0.39 2.32 -0.55; Cu 0.78 -1.00 2.07; Ta 1.80 -1.69 -0.41; Ta -1.08 1.41 1.93; Cu 0.61 0.84 -2.50; Ta -0.73 -1.46 -2.21; Ta -2.63 -0.79 0.52; Cu 2.46 1.03 -1.00; Ta 1.86 1.40 1.87; Ta -0.56 -2.99 0.33"}, "host_atoms_displaced_over_1_Å_at_the_start": {"Ta": 1}, "rise_in_the_cell's_pressure_on_insertion_GPa": 1.84, "estimated_change_at_a_relaxed_volume_eV": {"solution_energy": -0.08, "barrier": -0.05}, "at_the_top": {"neighbours": {"Cu": {"count": 1, "shortest_Å": 2.28, "mean_Å": 2.28}, "Ta": {"count": 6, "shortest_Å": 2.47, "mean_Å": 2.67}}, "charge_e": -0.69, "volume_Å³": 16.0, "moment_μB": 0.0, "atoms_near": "Cu 1.66 0.45 1.50; Ta -2.39 0.59 -0.19; Ta 2.17 0.42 -1.23; Ta 0.23 -2.39 -0.94; Ta -1.10 0.01 2.47; Ta -0.34 2.57 1.10; Ta -0.07 -0.18 -2.93; Cu -0.96 2.22 -1.83; Cu -0.01 -2.50 1.98; Ta 2.53 -1.93 1.22; Ta -2.29 -1.64 -2.01; Ta -2.52 -2.30 0.70; Cu 1.13 3.20 -1.12"}, "moving_most_across_the_top": "the guest", "at_the_end": {"neighbours": {"Cu": {"count": 2, "shortest_Å": 2.41, "mean_Å": 2.48}, "Ta": {"count": 8, "shortest_Å": 2.56, "mean_Å": 2.82}}, "charge_e": -0.66, "volume_Å³": 15.9, "moment_μB": 0.0}, "jump_Å": 2.46, "neighbours_left_behind": 6, "other_atoms_that_moved_over_1_Å": ["Ta 1.5"], "band": [[0.0, 0.0], [0.4, 0.16], [0.8, 0.36], [1.1, 0.74], [1.7, 1.04], [2.2, 0.89], [2.5, 0.75]], "other_bands'_tops_eV": ["1.04", "1.32", "1.32", "1.37", "1.52 (unfinished)"], "moved_with_spin": false, "rise_in_the_cell's_pressure_from_start_to_top_GPa": 0.44}}, {"cell": 2, "solution_energy_eV": {"r²SCAN": -0.11, "PBEsol": -0.17, "RPBE": 0.01}, "top_over_the_element_eV": {"PBEsol": 0.84, "RPBE": 1.02}, "end_over_start_eV": {"PBEsol": -0.06, "RPBE": -0.07}, "log10_of_the_hop's_rate_per_s": {"100 °C": {"r²SCAN": -0.6, "PBEsol": -0.7, "RPBE": -0.7, "spread": 0.1}, "400 °C": {"r²SCAN": 5.7, "PBEsol": 5.6, "RPBE": 5.6, "spread": 0.1}}, "in_r²SCAN": {"start's_distance_from_the_void_Å": 0.5, "at_the_start": {"neighbours": {"Cu": {"count": 9, "shortest_Å": 2.32, "mean_Å": 2.48}, "Ta": {"count": 1, "shortest_Å": 3.29, "mean_Å": 3.29}}, "charge_e": 0.25, "volume_Å³": 12.8, "moment_μB": 0.0, "atoms_near": "Cu 0.29 -0.93 2.10; Cu 0.46 2.05 -0.98; Cu -0.47 -1.63 -1.64; Cu -2.02 -0.26 1.32; Cu -2.11 0.42 -1.15; Cu 1.41 -2.11 0.02; Cu 2.53 0.10 -0.35; Cu 1.63 1.35 1.50; Cu -0.58 1.64 2.13; Cu -0.57 0.42 -3.01; Ta -1.03 -2.98 0.93; Cu 1.92 0.90 -2.61; Ta -2.16 2.70 0.25"}, "host_atoms_displaced_over_1_Å_at_the_start": {"Cu": 2}, "rise_in_the_cell's_pressure_on_insertion_GPa": 1.74, "estimated_change_at_a_relaxed_volume_eV": {"solution_energy": -0.08, "barrier": -0.01}, "at_the_top": {"neighbours": {"Cu": {"count": 8, "shortest_Å": 2.23, "mean_Å": 2.55}, "Ta": {"count": 3, "shortest_Å": 2.76, "mean_Å": 2.99}}, "charge_e": 0.06, "volume_Å³": 13.6, "moment_μB": 0.0}, "moving_most_across_the_top": "Cu, 2.2 Å from the guest", "at_the_end": {"neighbours": {"Cu": {"count": 6, "shortest_Å": 2.35, "mean_Å": 2.51}, "Ta": {"count": 4, "shortest_Å": 2.69, "mean_Å": 2.85}}, "charge_e": -0.13, "volume_Å³": 14.5, "moment_μB": 0.0}, "jump_Å": 2.24, "neighbours_left_behind": 6, "other_atoms_that_moved_over_1_Å": ["Cu 2.5"], "band": [[0.0, 0.0], [0.3, 0.19], [0.8, 0.83], [1.1, 0.96], [1.5, 0.74], [1.7, 0.43], [1.9, 0.26], [2.1, 0.36], [2.2, 0.26], [2.3, -0.01], [2.2, -0.11]], "other_bands'_tops_eV": ["1.12", "1.08 (unfinished)", "1.27 (unfinished)", "1.35 (unfinished)", "1.35 (unfinished)"], "moved_with_spin": false, "rise_in_the_cell's_pressure_from_start_to_top_GPa": 0.13}}, {"cell": 2, "solution_energy_eV": {"r²SCAN": -0.06, "PBEsol": -0.04, "RPBE": 0.16}, "barrier_eV": {"r²SCAN": 0.64, "PBEsol": 0.67, "RPBE": 0.63}, "top_over_the_element_eV": {"r²SCAN": 0.57, "PBEsol": 0.63, "RPBE": 0.79}, "end_over_start_eV": {"r²SCAN": -0.32, "PBEsol": -0.27, "RPBE": -0.26}, "log10_of_the_hop's_rate_per_s": {"100 °C": {"r²SCAN": 4.3, "PBEsol": 3.9, "RPBE": 4.4, "spread": 0.5}, "400 °C": {"r²SCAN": 8.4, "PBEsol": 8.1, "RPBE": 8.5, "spread": 0.4}}, "in_r²SCAN": {"start's_distance_from_the_void_Å": 2.8, "at_the_start": {"neighbours": {"Cu": {"count": 5, "shortest_Å": 2.26, "mean_Å": 2.46}, "Ta": {"count": 6, "shortest_Å": 2.55, "mean_Å": 2.91}}, "charge_e": -0.3, "volume_Å³": 14.2, "moment_μB": 0.0, "atoms_near": "Cu -0.64 2.09 0.55; Cu 2.15 -0.88 -0.30; Cu 1.06 0.84 1.97; Cu -1.66 -0.36 -1.76; Ta -0.93 -2.33 0.46; Ta 1.13 0.34 -2.45; Ta -2.64 0.47 0.97; Cu 0.35 -2.11 -1.89; Ta 2.16 1.90 -0.28; Ta -0.81 -0.78 2.98; Ta 1.44 -2.23 1.87"}, "host_atoms_displaced_over_1_Å_at_the_start": {}, "rise_in_the_cell's_pressure_on_insertion_GPa": 1.81, "estimated_change_at_a_relaxed_volume_eV": {"solution_energy": -0.08, "barrier": -0.01}, "at_the_top": {"neighbours": {"Cu": {"count": 4, "shortest_Å": 2.2, "mean_Å": 2.58}, "Ta": {"count": 6, "shortest_Å": 2.51, "mean_Å": 2.84}}, "charge_e": -0.34, "volume_Å³": 15.2, "moment_μB": 0.0, "atoms_near": "Cu 1.65 -0.34 1.42; Cu 0.05 1.01 -2.00; Ta -2.48 -0.30 0.28; Ta -0.51 -2.80 -0.25; Ta 2.55 0.96 -0.88; Cu -1.30 -1.05 -2.36; Ta -0.52 -1.64 2.35; Ta 1.11 2.53 0.98; Ta -1.12 1.20 2.46; Cu 2.25 -1.74 -0.87; Cu 0.08 3.21 -1.42; Ta 1.51 -0.65 -3.14"}, "moving_most_across_the_top": "the guest", "at_the_end": {"neighbours": {"Cu": {"count": 3, "shortest_Å": 2.28, "mean_Å": 2.38}, "Ta": {"count": 6, "shortest_Å": 2.62, "mean_Å": 2.73}}, "charge_e": -0.55, "volume_Å³": 15.0, "moment_μB": 0.0}, "jump_Å": 2.13, "neighbours_left_behind": 7, "other_atoms_that_moved_over_1_Å": ["Cu 2.4"], "band": [[0.0, 0.0], [0.2, 0.16], [0.3, 0.43], [0.4, 0.43], [1.1, 0.61], [1.9, 0.39], [2.1, 0.08], [2.2, -0.13], [2.1, -0.33]], "other_bands'_tops_eV": ["0.61", "1.19", "1.38 (unfinished)"], "moved_with_spin": false, "rise_in_the_cell's_pressure_from_start_to_top_GPa": 0.15}}, {"cell": 3, "took_the_site_of_a_host_atom": "Cu", "solution_energy_eV": {"r²SCAN": -0.47, "PBEsol": -0.46, "RPBE": -0.33}, "barrier_eV": {"r²SCAN": 0.71, "PBEsol": 0.67, "RPBE": 0.56}, "top_over_the_element_eV": {"r²SCAN": 0.24, "PBEsol": 0.2}, "end_over_start_eV": {"r²SCAN": 0.41, "PBEsol": 0.42, "RPBE": 0.32}, "log10_of_the_hop's_rate_per_s": {"100 °C": {"r²SCAN": 3.3, "PBEsol": 3.9, "RPBE": 5.4, "spread": 2.1}, "400 °C": {"r²SCAN": 7.8, "PBEsol": 8.1, "RPBE": 9.0, "spread": 1.2}}, "in_r²SCAN": {"start's_distance_from_the_void_Å": 3.8, "at_the_start": {"neighbours": {"Cu": {"count": 5, "shortest_Å": 2.32, "mean_Å": 2.45}, "Ta": {"count": 5, "shortest_Å": 2.64, "mean_Å": 2.81}}, "charge_e": -0.33, "volume_Å³": 14.4, "moment_μB": 0.0, "atoms_near": "Cu -0.04 -1.61 -1.67; Cu -1.29 0.00 2.07; Cu 1.39 -1.14 1.66; Cu -1.42 -2.01 0.38; Cu 1.22 1.58 -1.61; Ta -0.84 2.48 0.37; Ta 2.03 1.62 0.91; Ta 2.59 -0.81 -0.76; Ta -1.61 0.82 -2.18; Ta -3.02 0.17 0.12; Cu 0.99 -0.20 -3.33; Ta 1.20 -3.26 -0.20"}, "host_atoms_displaced_over_1_Å_at_the_start": {"Cu": 2}, "rise_in_the_cell's_pressure_on_insertion_GPa": 1.81, "estimated_change_at_a_relaxed_volume_eV": {"solution_energy": -0.08, "barrier": -0.03}, "at_the_top": {"neighbours": {"Cu": {"count": 5, "shortest_Å": 2.32, "mean_Å": 2.48}, "Ta": {"count": 5, "shortest_Å": 2.61, "mean_Å": 3.0}}, "charge_e": -0.15, "volume_Å³": 15.0, "moment_μB": 0.0, "atoms_near": "Cu -1.89 -0.49 1.26; Cu 1.67 -1.55 0.56; Cu 0.35 -1.13 -2.13; Cu -1.21 -2.15 -0.57; Ta -0.64 2.42 -0.74; Ta 2.24 1.49 -0.16; Cu 1.73 0.38 2.13; Ta -2.89 0.02 -0.99; Cu 1.39 1.32 -2.64; Ta -0.15 -1.27 3.02; Ta -0.96 1.54 2.83; Cu 0.13 -3.36 1.05; Ta 2.91 -1.01 -1.74; Ta -1.40 0.60 -3.23"}, "moving_most_across_the_top": "the guest", "at_the_end": {"neighbours": {"Cu": {"count": 4, "shortest_Å": 2.24, "mean_Å": 2.62}, "Ta": {"count": 7, "shortest_Å": 2.68, "mean_Å": 2.89}}, "charge_e": -0.33, "volume_Å³": 15.4, "moment_μB": 0.0}, "jump_Å": 2.89, "neighbours_left_behind": 7, "other_atoms_that_moved_over_1_Å": ["Cu 1.6", "Ta 1.4", "Cu 1.3", "Cu 1.2"], "band": [[0.0, 0.0], [0.4, 0.27], [1.1, 0.7], [1.5, 0.52], [1.8, 0.45], [1.8, 0.52], [2.0, 0.51], [2.4, 0.58], [2.7, 0.6], [2.9, 0.47], [2.9, 0.34]], "other_bands'_tops_eV": ["1.30", "0.90 (unfinished)", "0.99 (unfinished)", "1.00 (unfinished)", "1.40 (unfinished)"], "moved_with_spin": false, "rise_in_the_cell's_pressure_from_start_to_top_GPa": 0.28}}, {"cell": 3, "took_the_site_of_a_host_atom": "Cu", "barrier_eV": {"PBEsol": 1.07, "RPBE": 1.02}, "end_over_start_eV": {"PBEsol": -0.27, "RPBE": -0.23}, "log10_of_the_hop's_rate_per_s": {"100 °C": {"r²SCAN": -3.0, "PBEsol": -1.6, "RPBE": -0.9, "spread": 2.1}, "400 °C": {"r²SCAN": 4.3, "PBEsol": 5.1, "RPBE": 5.5, "spread": 1.2}}, "in_r²SCAN": {"start's_distance_from_the_void_Å": 1.6, "at_the_start": {"neighbours": {"Cu": {"count": 3, "shortest_Å": 2.55, "mean_Å": 2.64}, "Ta": {"count": 7, "shortest_Å": 2.61, "mean_Å": 2.84}}, "charge_e": -0.48, "volume_Å³": 16.1, "moment_μB": 0.0, "atoms_near": "Cu 1.07 -0.22 -2.30; Ta 0.83 -0.86 2.32; Cu 2.45 -1.06 -0.31; Ta -1.93 0.17 -1.87; Cu -0.31 -2.07 -1.70; Ta 0.17 2.01 1.98; Ta 0.31 2.32 -1.59; Ta -1.96 2.04 0.32; Ta -1.40 -2.35 0.97; Cu 2.67 0.79 1.33; Cu 1.08 -2.93 0.17; Ta -2.02 -0.07 2.48; Cu 2.74 1.51 -0.91; Cu -3.40 -0.40 0.18"}, "host_atoms_displaced_over_1_Å_at_the_start": {"Cu": 3, "Ta": 1}, "rise_in_the_cell's_pressure_on_insertion_GPa": 1.97, "estimated_change_at_a_relaxed_volume_eV": {"solution_energy": -0.09, "barrier": -0.02}, "at_the_top": {"neighbours": {"Cu": {"count": 4, "shortest_Å": 2.34, "mean_Å": 2.38}, "Ta": {"count": 4, "shortest_Å": 2.68, "mean_Å": 2.91}}, "charge_e": -0.13, "volume_Å³": 15.4, "moment_μB": 0.0, "atoms_near": "Cu 0.60 1.76 1.43; Cu 1.99 -1.09 0.66; Cu 0.71 -0.93 -2.08; Cu -0.96 -2.11 -0.71; Ta -2.58 0.11 -0.74; Ta -0.40 2.66 -0.67; Ta 0.01 -0.62 2.98; Cu 0.45 -2.88 1.14; Ta 2.69 1.64 -0.15; Cu 1.57 1.56 -2.53; Ta -1.22 0.80 -3.04; Cu 2.34 0.65 2.39; Ta -2.65 1.97 1.28"}, "moving_most_across_the_top": "the guest", "at_the_end": {"neighbours": {"Cu": {"count": 5, "shortest_Å": 2.32, "mean_Å": 2.45}, "Ta": {"count": 5, "shortest_Å": 2.64, "mean_Å": 2.81}}, "charge_e": -0.33, "volume_Å³": 14.4, "moment_μB": 0.0}, "jump_Å": 2.24, "neighbours_left_behind": 5, "other_atoms_that_moved_over_1_Å": ["Cu 3.4", "Ta 2.2", "Cu 2.1", "Cu 1.8", "Cu 1.6"], "band": [[0.0, 0.0], [0.1, 0.04], [0.1, -0.01], [0.0, -0.01], [0.1, 0.1], [0.1, 0.16], [0.6, 0.72], [1.2, 1.07], [2.1, 0.5], [2.4, 0.24], [2.2, -0.29]], "band's_warnings": ["neb_end_point"], "other_bands'_tops_eV": ["1.12", "1.36 (unfinished)", "2.18 (unfinished)"], "moved_with_spin": false, "rise_in_the_cell's_pressure_from_start_to_top_GPa": 0.23}}], "run_times": ["a search for paths on the learned potential PET-MAD-S 1.6 (101 atoms): 3,502 s on 16 vCPUs (Intel Xeon).", "r²SCAN relaxations and elastic bands in our DFT code, for a guest in a void, 12 runs (101 atoms): 40 to 94 s each on one H100.", "searches for saddles and their ends with a learned potential, and not DFT, 6 runs (101 atoms): 93 to 218 s each on one shared H100.", "searches for lower electronic states, and single points in r²SCAN, PBEsol and RPBE, in our DFT code, 7 runs (100 to 101 atoms): 58 to 159 s each on one H100.", "r²SCAN relaxation of an element's crystal in our DFT code (4 atoms): 23 s on 8 vCPUs (AMD EPYC).", "PBEsol relaxation of an element's crystal in our DFT code (4 atoms): 18 s on 8 vCPUs (AMD EPYC).", "RPBE relaxation of an element's crystal in our DFT code (4 atoms): 18 s on 8 vCPUs (AMD EPYC).", "searches for lower electronic states, and single points in r²SCAN, PBEsol and RPBE, in our DFT code, 2 runs (100 atoms): 49 to 52 s each on one H200."]}